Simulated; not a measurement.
{"formula": "Au2SnSb", "space_group": "Pmmm", "property": "relaxed structure and formation energy", "method": {"name": "r²SCAN", "program": "dft", "known_error": "On compounds other than oxides and halides in our tests, it missed measured formation enthalpies by 0.06 eV per atom and volumes by 1.6% on average. Its competing phases and elements may have used any of our builds. Put on one zero, their energies agreed within 0.13 meV per atom in nine of ten, but about one magnetic run in fifty ended in another state."}, "notes": ["DFT took every step of the relaxation. No distortion of lower symmetry was looked for, except any that an order of spins or orbitals brings, so the crystal may be unstable against one.", "The values with spin–orbit coupling rest on a further run, with no atom moved. All the others leave it out.", "The hull is built from a list of measured and predicted phases of these elements, in the same method. Most of those were relaxed by a learned potential and then loosely by DFT, which in a few left the potential's cell as it was.", "In our tests the cohesive energies of 22 transition metals missed by 0.4 eV per atom on average, and a compound carries its elements' errors in proportion.", "The states at the Fermi level are averaged over about 0.1 eV.", "A label such as Au1 counts that element's sites, in the structure's order.", "The formation energy is relative to fcc Au, grey Sn and rhombohedral Sb.", "r²SCAN puts grey tin, the reference for Sn, about 0.1 eV per atom too far below white tin, the metal (against the real difference in Mehl et al., arXiv:2010.07168). So a metal's formation energy can be about 0.1 eV too high for each Sn atom, as our fit to measured intermetallics also finds, with a wide scatter. That changes its energy above the hull only where elemental Sn is a competing phase."], "caution": "Some of these results are doubtful; see the notes after them.", "values": {"formation_energy_eV_per_atom": -0.057, "energy_above_hull_meV_per_atom": 30, "cohesive_energy_eV_per_atom": 3.22, "band_gap_eV": 0.0, "states_at_fermi_level_per_eV_per_atom": 0.44, "unenhanced_sommerfeld_coefficient_mJ_per_K2_per_mol_of_atoms": 1.03, "density_g_per_cm3": 11.39, "volume_Å3_per_atom": 23.11, "magnetic_order": "none", "formation_energy_with_spin_orbit_eV_per_atom": -0.056, "band_gap_with_spin_orbit_eV": 0.0, "states_at_fermi_level_with_spin_orbit_per_eV_per_atom": 0.45, "dimensions_of_bonding": 3, "is_polar": false, "nearest_neighbours_Å": {"Au–Sb": 2.85, "Au–Sn": 2.85}, "neighbours": {"Au1": "4 Sb at 2.85 Å and 2 Sn at 2.86 Å", "Au2": "4 Sn at 2.85 Å and 2 Sb at 2.86 Å", "Sn": "6 Au (4 at 2.85 and 2 at 2.86 Å) [octahedron]", "Sb": "6 Au (4 at 2.85 and 2 at 2.86 Å) [octahedron]"}, "shortest_distances_of_other_pairs_Å": {"Au–Au": 3.99, "Sn–Sn": 3.99, "Sb–Sb": 3.99}, "lowest_mixture_of_other_formulas": [{"formula": "AuSn", "space_group": "P6_3/mmc", "share_of_atoms": 0.5, "formation_energy_eV_per_atom": -0.13, "structure_is_from": "the Materials Project"}, {"formula": "AuSb2", "space_group": "Pa-3", "share_of_atoms": 0.375, "formation_energy_eV_per_atom": -0.059, "structure_is_from": "the Materials Project"}, {"formula": "Au", "share_of_atoms": 0.125}], "energy_above_that_mixture_meV_per_atom": 30}, "structure": {"cell": {"a": 3.989, "b": 4.057, "c": 5.712}, "sites": [["Au", "1a", 0, 0, 0], ["Au", "1h", 0.5, 0.5, 0.5], ["Sn", "1c", 0, 0, 0.5], ["Sb", "1f", 0.5, 0.5, 0]], "relaxed_in": "r²SCAN", "before_relaxation": {"source": "a calculated one from the Alexandria database", "space_group": "Pm", "cell": {"a": 4.229, "b": 3.955, "c": 5.681, "beta": 104.62}, "sites": [["Au", "1a", 0, 0, 0], ["Au", "1b", 0.32, 0.5, 0.4002], ["Sn", "1a", 0.8387, 0, 0.4862], ["Sb", "1b", 0.4728, 0.5, 0.9159]]}}, "notes_on_the_results": {"notes": ["The crystal's structure is within 0.1 Å of space group P4/mmm.", "The crystal's relaxation began in space group Pm with 4 atoms in the primitive cell, and ended within 0.03 Å of the higher symmetry of space group Pmmm.", "Started from a learned potential's guess instead, DFT relaxes the crystal into another form, which isn't clearly lower.", "Another structure of this formula, one from Alexandria in space group Pm, lies 16 meV per atom above the crystal.", "No lower state came from starting with parallel or opposed spins."]}, "run_times": {"relaxation_and_ground_state": ["The learned potential PET-MAD, first guess at the structure, which DFT may not use (4 atoms): 18 s on 4 vCPUs (AMD EPYC).", "r²SCAN single point, 25 runs: from 7 s (4 atoms, 350 k-points, light settings) to 43 s (8 atoms, 180 k-points, spin-polarised, light settings) on 4 vCPUs, summing to 8.5 min.", "r²SCAN relaxation, 7 runs (4 atoms): from 9 s (168 k-points, 5 steps) to 48 s (420 k-points, 10 steps) on 4 vCPUs, summing to 2.9 min.", "r²SCAN relaxation, 2 runs (4 atoms): 5 s (2,340 k-points, 7 steps) and 6 s (2,304 k-points, 8 steps) on one H100 GPU.", "r²SCAN single point with band energies (4 atoms, 490 k-points, bands at 612 k-points): 36 s on 4 vCPUs (Intel Xeon Platinum 8488C).", "r²SCAN single point with density of states (4 atoms, 1,536 k-points): 38 s on 4 vCPUs (Intel Xeon 6975P-C).", "r²SCAN+SOC single point with density of states (4 atoms, 1,536 k-points): 6.5 min on 4 vCPUs (Intel Xeon Platinum 8488C).", "Together these used 77 vCPU-minutes and 12 s of an H100."]}}